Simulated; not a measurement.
{"formula": "K2EuSiSe5", "space_group": "P2_1/c", "property": "a calculation that gave no result", "of": "relaxed structure and ground state", "method": {"name": "r²SCAN", "program": "ABINIT 10.8.3", "in_general": "The crystal is relaxed with density functional theory in ABINIT, a plane-wave PAW code, using r²SCAN, a meta-GGA functional, with spin. DFT starts from a learned potential's guess (PET-MAD or PET-OMat) where that lies near the starting structure, and from the starting structure too where the guess goes far. A few collinear magnetic orders are tried wherever a moment survives, and the relaxation keeps the starting symmetry unless such an order lowers it. All this is at 0 K, for perfectly ordered crystals, without zero-point energy, spin–orbit coupling, a Hubbard U or long-range dispersion forces. ABINIT's PAW files are the JTH set, which was made with PBE."}, "notes": ["Its times may leave out other runs that it had begun."], "structure": {"relaxed_in": null, "starting_structure": "a measured one from the Crystallography Open Database", "before_relaxation": {"space_group": "P2_1/c", "cell": {"a": 11.669, "b": 9.844, "c": 8.917, "beta": 91.58}, "sites": [["K", "4e", 0.0602, 0.1973, 0.0443], ["K", "4e", 0.1959, 0.5581, 0.8718], ["Eu", "4e", 0.4838, 0.2337, 0.1029], ["Si", "4e", 0.2526, 0.0218, 0.7879], ["Se", "4e", 0.0742, 0.5159, 0.1947], ["Se", "4e", 0.2427, 0.622, 0.4944], ["Se", "4e", 0.2855, 0.2404, 0.8495], ["Se", "4e", 0.3977, 0.5405, 0.139], ["Se", "4e", 0.4063, 0.5638, 0.6556]]}}, "notes_on_the_results": {"notes": ["It was stopped before it finished."]}, "run_times": {"this_calculation": ["The learned potential PET-OMat, first guess at the structure, which DFT may not use (36 atoms): 8 s on 4 vCPUs (Intel Xeon).", "ABINIT, r²SCAN single point, 8 runs (36 atoms, spin-polarised): from 2.7 h (4 k-points, light settings) to 7.5 h (12 k-points, light settings) on 16 vCPUs, summing to 42 h.", "The learned potential PET-OMat, finite-difference Hessian to precondition DFT's relaxation, 2 runs (36 atoms): 11 to 16 s each on 4 vCPUs (Intel Xeon).", "ABINIT, r²SCAN relaxation, 2 runs (36 atoms, spin-polarised): 6.2 h (6 k-points, 5 steps) and 6.3 h (12 k-points, 4 steps) on 16 vCPUs (Intel Xeon).", "ABINIT, r²SCAN single point, unfinished, 6 runs (spin-polarised): from 8.0 h (36 atoms, 32 k-points) to 8.0 h (72 atoms, 9 k-points, light settings) on 16 vCPUs, summing to 48 h.", "ABINIT, r²SCAN single point with band energies, unfinished (36 atoms, 24 k-points, spin-polarised): 8.0 h on 32 vCPUs (Intel Xeon).", "Together these used 1896 vCPU-hours."]}}